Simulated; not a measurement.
{"material": "amorphous La₆₆Al₂₁Ti₁₃ oxide", "family": "amorphous high-κ oxides", "design": {"base": "La", "second": "Ti", "second_percent": 13, "third": "Al", "third_percent": 21, "fourth": null, "fourth_percent": 0, "nitrogen": 0}, "nominal_atomic_percent": {"Al": 8.19, "La": 25.73, "O": 61.01, "Ti": 5.07}, "method": "One cell of this glass, which learned potentials quenched from the melt and DFT then relaxed. One cell's values scatter about the glass's. Springs kept the hot anions from pairing. So fast a quench leaves more disorder than a real glass has, and the composition may really crystallise or unmix. VASP then calculated the cells in r²SCAN+rVV10 at one k-point, without spin. A cell counts as relaxed if no force is over 0.15 eV/Å. A learned potential proposes how the ions follow a strain or a field, and directions in which it slides are pinned. That can leave one cell's modulus a fifth too high. The moduli are Voigt's averages, an upper bound. Neighbours are counted within 1.32 times the cation's usual distance to its three nearest anions, and their means are over the cations. The mean bond length averages each kind of bond's median. The formation energy is from the elements' crystals and molecules, whose runs had their own cutoff and k-meshes, with no correction. The electrons' responses are plain r²SCAN's. The spectrum is of independent electrons on a finer mesh, with the empty bands raised by HSE06's shift. Tauc's line is fitted where α is 30,000 to 200,000 per cm, and no gap is given where it ends well below the cells' lowest transitions. The index is at 633 nm, from ε∞ in a finite field, with that spectrum's dispersion.", "check_against_measurements": {"summary": "Against measurements on dense films and bulk glasses of oxides and oxynitrides, this method's mean error, and its root-mean-square error in a change, were: density 1% low and 5% (45 cases); Young's modulus 18% low and 21% (29 cases); index 1% high and 3% (34 cases); dielectric constant κ 3% low and 37% (76 cases); Tauc gap 13% low and 23% (31 cases, and 1 with no value). Over amorphous materials of all sorts, they were 1% high and 2% for 50 bond lengths, and 1% high and 13% for 53 coordination numbers. No formation energy or thermal conductivity was compared.", "properties": {"density": {"bar": "met", "least_change_taken_as_resolved": "12%"}, "Young's modulus": {"bar": "missed, with an error in a change of 21% (23% among films), against a bar of 11% and 64% for predicting no change", "least_change_taken_as_resolved": "26%"}, "refractive index": {"bar": "missed, with an error in a change of 4.1% among films, against a bar of 3.5% and 19% for predicting no change", "least_change_taken_as_resolved": "7%"}, "dielectric constant κ": {"bar": "missed, with an error in a change of 37% (45% among films), against a bar of 15% and 90% for predicting no change", "least_change_taken_as_resolved": "57%"}, "Tauc gap": {"bar": "missed, with an error in a change of 23%, against a bar of 9% and 39% for predicting no change", "least_change_taken_as_resolved": "26%"}, "mean bond length": {"bar": "missed, with an error in a change of 2.7% among films, against a bar of 2% and 22% for predicting no change", "least_change_taken_as_resolved": "4%"}, "mean coordination number": {"bar": "missed, with an error in a change of 13% (15% among films), against a bar of 10% and 69% for predicting no change", "least_change_taken_as_resolved": "17%"}}}, "known_limit": "In the comparison with measurements, five of nine films with much La or Zr had a calculated κ of 1.6 to 1.8 times the measured one, though two of LaLuO₃ had a third too little. So a rise in κ that comes from adding either may not be real.", "atoms_in_the_cell": {"Al": 8, "La": 26, "O": 61, "Ti": 5}, "density_g_per_cm3": 5.588, "youngs_modulus_gpa": 92.161, "mean_coordination": 6.256, "mean_bond_length_angstrom": 2.34, "formation_energy_ev_per_atom": -3.603, "bulk_modulus_gpa": 83.17, "shear_modulus_gpa": 35.034, "failures": [], "structure_from_the_learned_potential": {"cubic_cell_side_angstrom": 11.479, "positions_angstrom": {"Al": [[9.171, 3.084, 1.055], [0.535, 1.056, 1.909], [4.94, 4.265, 11.338], [4.939, 10.551, 9.31], [6.358, 3.029, 2.688], [6.378, 11.185, 3.998], [5.702, 6.338, 6.752], [4.69, 2.104, 9.082]], "La": [[2.241, 4.895, 8.537], [4.507, 9.552, 6.364], [8.124, 9.433, 0.818], [8.72, 8.405, 4.013], [5.281, 7.547, 10.194], [6.645, 1.018, 0.353], [4.975, 3.131, 6.061], [7.547, 0.441, 7.017], [9.354, 0.507, 3.626], [11.068, 5.937, 2.76], [0.868, 3.664, 0.269], [2.728, 11.153, 0.031], [10.601, 0.422, 10.328], [0.745, 3.102, 4.799], [7.618, 3.923, 9.055], [10.928, 6.404, 6.599], [0.279, 8.972, 1.404], [3.377, 0.539, 3.684], [10.155, 6.726, 10.637], [7.404, 6.104, 1.457], [1.548, 8.521, 9.226], [4.302, 8.071, 2.964], [1.831, 0.957, 7.994], [0.976, 9.657, 4.728], [3.48, 3.98, 2.627], [8.324, 4.481, 5.085]], "O": [[3.204, 4.547, 0.247], [3.603, 5.841, 3.973], [5.954, 10.68, 7.912], [10.937, 0.27, 7.842], [8.754, 9.652, 7.843], [6.139, 3.874, 4.177], [3.462, 2.844, 8.078], [10.657, 4.768, 4.795], [2.162, 1.657, 1.547], [8.124, 2.831, 11.157], [3.894, 9.232, 8.768], [5.098, 2.639, 10.674], [9.004, 6.699, 8.606], [11.077, 7.749, 4.316], [9.869, 4.679, 0.87], [9.373, 2.055, 5.713], [4.925, 10.195, 3.988], [0.742, 2.254, 9.98], [2.643, 8.151, 5.521], [3.039, 6.658, 9.881], [2.354, 8.704, 0.005], [2.658, 11.113, 5.911], [10.601, 1.999, 1.276], [6.292, 7.533, 7.924], [2.303, 10.091, 2.771], [0.817, 6.065, 0.106], [4.091, 5.636, 7.077], [0.502, 2.786, 7.13], [2.027, 7.165, 2.132], [10.289, 10.502, 5.424], [0.348, 0.912, 3.641], [5.139, 1.79, 2.386], [0.426, 6.327, 8.687], [3.967, 0.539, 9.407], [5.895, 1.012, 5.176], [6.67, 4.882, 6.8], [6.794, 8.113, 2.459], [10.96, 8.857, 10.624], [5.161, 7.391, 5.449], [0.191, 8.888, 7.147], [1.651, 5.45, 6.167], [5.529, 10.322, 10.944], [8.574, 6.005, 3.431], [8.517, 11.358, 11.154], [6.142, 2.235, 8.073], [9.865, 10.066, 2.577], [3.091, 2.735, 4.643], [8.975, 1.877, 8.567], [9.745, 7.565, 1.428], [1.136, 4.096, 2.662], [1.437, 10.889, 9.679], [0.469, 11.212, 0.762], [7.219, 11.348, 2.437], [5.783, 4.214, 1.445], [7.673, 10.506, 4.982], [5.88, 5.226, 10.224], [7.582, 7.526, 11.063], [4.471, 6.921, 0.894], [8.566, 7.261, 6.094], [9.492, 4.234, 7.409], [8.097, 2.732, 2.455]], "Ti": [[3.13, 6.399, 5.586], [10.407, 10.166, 7.153], [8.101, 7.886, 7.713], [2.584, 6.786, 0.411], [10.135, 2.538, 7.323]]}}, "structure_relaxed_by_dft": {"cubic_cell_side_angstrom": 11.443, "positions_angstrom": {"Al": [[9.144, 3.083, 1.055], [0.544, 1.063, 1.907], [4.923, 4.234, 11.279], [4.912, 10.503, 9.267], [6.343, 3.004, 2.677], [6.366, 11.19, 3.971], [5.694, 6.316, 6.731], [4.674, 2.095, 9.036]], "La": [[2.234, 4.875, 8.506], [4.501, 9.521, 6.336], [8.101, 9.413, 0.829], [8.688, 8.385, 4.026], [5.247, 7.525, 10.166], [6.618, 1.021, 0.325], [4.962, 3.126, 6.033], [7.529, 0.439, 7.003], [9.341, 0.524, 3.618], [11.034, 5.92, 2.748], [0.865, 3.656, 0.255], [2.752, 11.128, 0.03], [10.565, 0.426, 10.301], [0.758, 3.101, 4.784], [7.607, 3.938, 9.003], [10.88, 6.36, 6.592], [0.288, 8.954, 1.392], [3.346, 0.542, 3.677], [10.113, 6.7, 10.624], [7.316, 6.106, 1.485], [1.533, 8.488, 9.213], [4.248, 8.08, 2.964], [1.837, 0.931, 7.945], [0.958, 9.611, 4.717], [3.487, 3.979, 2.604], [8.294, 4.418, 5.035]], "O": [[3.185, 4.532, 0.212], [3.605, 5.819, 3.957], [5.967, 10.601, 7.901], [10.89, 0.264, 7.825], [8.747, 9.608, 7.874], [6.085, 3.89, 4.133], [3.443, 2.838, 8.041], [10.626, 4.746, 4.757], [2.171, 1.655, 1.529], [8.088, 2.818, 11.131], [3.862, 9.193, 8.724], [5.054, 2.603, 10.64], [8.938, 6.604, 8.612], [11.041, 7.716, 4.318], [9.851, 4.671, 0.822], [9.33, 2.038, 5.691], [4.92, 10.192, 3.973], [0.7, 2.273, 9.931], [2.651, 8.13, 5.453], [3.036, 6.631, 9.864], [2.385, 8.674, 0.019], [2.636, 11.078, 5.913], [10.565, 1.994, 1.287], [6.262, 7.511, 7.909], [2.33, 10.05, 2.742], [0.811, 6.069, 0.102], [4.084, 5.625, 7.065], [0.511, 2.77, 7.098], [2.006, 7.141, 2.137], [10.25, 10.455, 5.422], [0.384, 0.903, 3.642], [5.14, 1.744, 2.391], [0.409, 6.296, 8.675], [3.952, 0.528, 9.328], [5.886, 1.038, 5.168], [6.661, 4.861, 6.766], [6.754, 8.12, 2.467], [10.918, 8.847, 10.595], [5.154, 7.372, 5.432], [0.216, 8.849, 7.122], [1.646, 5.431, 6.144], [5.446, 10.301, 10.93], [8.529, 5.989, 3.429], [8.473, 11.311, 11.09], [6.131, 2.229, 8.049], [9.871, 10.04, 2.596], [3.084, 2.739, 4.621], [8.939, 1.87, 8.536], [9.698, 7.549, 1.44], [1.141, 4.083, 2.64], [1.434, 10.861, 9.658], [0.468, 11.184, 0.766], [7.227, 11.345, 2.419], [5.762, 4.163, 1.415], [7.663, 10.511, 4.953], [5.861, 5.198, 10.17], [7.541, 7.503, 11.034], [4.472, 6.866, 0.92], [8.548, 7.28, 6.116], [9.475, 4.219, 7.351], [8.097, 2.768, 2.487]], "Ti": [[3.128, 6.378, 5.568], [10.382, 10.114, 7.151], [8.071, 7.851, 7.743], [2.582, 6.751, 0.421], [10.11, 2.523, 7.302]]}}, "run_times": ["melt and quench on the learned potential PET-MAD-S 1.6 (with VASP's single points, to correct its pressure), 6 runs (100 atoms): 4,519 to 8,918 s each on 4 vCPUs (AMD EPYC, Intel Xeon).", "r²SCAN+rVV10 relaxation in VASP, 6 runs (100 atoms): 498 to 3,023 s each on 16 vCPUs (AMD EPYC, Intel Xeon).", "r²SCAN response to a field in VASP, 4 runs (100 atoms): 2,038 to 3,104 s each on 16 vCPUs (AMD EPYC, Intel Xeon).", "r²SCAN+rVV10 force constants in VASP, 4 runs (100 atoms): 1,091 to 1,825 s each on 16 vCPUs (AMD EPYC, Intel Xeon).", "r²SCAN+rVV10 elastic constants in VASP, 6 runs (100 atoms): 1,856 to 4,074 s each on 16 vCPUs (AMD EPYC, Intel Xeon).", "HSE06 levels in VASP, 4 runs (100 atoms): 391 to 530 s each on 16 vCPUs (AMD EPYC, Intel Xeon).", "r²SCAN optical spectrum in VASP, 4 runs (100 atoms): 989 to 2,034 s each on 16 vCPUs (AMD EPYC, Intel Xeon).", "r²SCAN response to a field in VASP (again, by damped steps, as the Born charges had missed their sum rule) (100 atoms): 2,863 s on 16 vCPUs (Intel Xeon)."]}